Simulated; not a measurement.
{"material": "amorphous Si₀.₆Tb₀.₄O₁.₈ on monolayer WS₂", "family": "amorphous insulators on monolayer channels", "design": {"channel": "WS2", "host": "Si", "guest": "Tb", "share": 0.4, "nitrogen": 0}, "what": "one periodic stack of amorphous Si₀.₆Tb₀.₄O₁.₈ and monolayer WS₂, with two interfaces", "formula": "Tb16W12H8O76S24Si24", "method": "A stack is periodic, with one perfect trigonal prismatic sheet of 12 formula units between the two faces of a film of the insulator. The film was melted and quenched alone by the learned potential PET-MAD, with every mass set to 25 u, and four hydrogens on each face, which extra anions balance (two H₂O in an oxide). Restraints kept it within 21 Å, the anions apart, and each hydrogen on an anion near its face. That potential, with D3's dispersion, laid the sheet on the film and set the stack's height. Then r²SCAN+rVV10 relaxed its atoms for up to about eight steps at Γ, and r²SCAN at one other k-point lined up the sheet and the film's middle by the potentials at their atoms. The insulator's edges are medians over 6 cells of the glass alone, which PET-MAD quenched and r²SCAN relaxed. They are from PBE0 with 1/ε∞ of exact exchange, in one snapshot of PET-MAD's zero-point and 300 K vibrations. The sheet is cut from the 2H crystal, as r²SCAN+rVV10 relaxes that. Its edges are the free sheet's in HSE06, each moved as spin–orbit coupling moves r²SCAN's. The code is our DFT code, but for the crystal, the spin–orbit shifts and the glass's ε∞, which are VASP's.", "check_against_measurements": {"summary": "This method failed its check, against 20 barriers for holes by photoemission on MoS₂ and WS₂ of one or more layers. A change of insulator was 1.31 eV off (root mean square), where 0.5 was allowed and predicting no change gives 1.28. The values were 1.0 eV off, and the worst, one each of TiO₂ and ZnO, 2.5 eV. Three changes of channel on silica were 0.95 eV off, against 0.57. Six conduction edges by internal photoemission were from 0.4 eV too low to 1.4 eV too high. These figures are from before hydrogen was tethered to the anions in the melt. The channel's gap, which the barrier for electrons subtracts, is unchecked, as are the density, the permittivity and the bonds.", "properties": {}}, "known_limit": "Where our DFT code holds a lanthanide's 4f shell in the core, it uses pslibrary's PAW files with an added f projector. That projector was set by agreement with VASP, so a repeat in VASP isn't wholly independent.", "caveats": ["The barriers rest on the dipoles of the film's faces, which the potential and the assumed amount of hydrogen set, and the standard errors leave that out. The potential feels no long-range field, and nothing keeps a film unpolarised. So a stack's barriers are for the film's middle, between faces whose own can differ by 2 eV. An insulator that is grown on a sheet may meet it quite differently, and its screening of the sheet's gap isn't included.", "A stack has a gap if r²SCAN gives it over 0.3 eV at its one k-point. The others are averaged in, and the mean is unsound if they are the majority.", "The learned potential treated Tb as Y. DFT has Tb with its 4f shell in the core, so the edges leave out any 4f levels.", "By our own rule, a cell is partly crystallised if its cations' strongest Bragg peak is over half a perfect crystal's. Glassy ones have 0.15 to 0.4 of it, and some lie between.", "The hybrid's gaps of these glasses can miss those of real films by about 2 eV either way. Silica's is 9.9 eV against a measured 8.9 (Afanas'ev and Stesmans, 2000).", "The quick quench leaves defects in some films, such as molecules of water, or silicon with under four anions."], "against_photoemission": "This very pair wasn't compared. In the check's SiO₂ on monolayer WS₂, the barrier for holes is 0.97 eV above one group's measured value. In the check's SiO₂ on multilayer WS₂, the insulator's conduction edge over the channel's valence edge is 0.59 eV above one group's measured value, and the barrier for holes is 0.85 eV above one group's measured value. This design may miss by another amount.", "this_stack": {"electron_barrier_ev": 2.187, "hole_barrier_ev": 3.105, "r2scan_gap_at_one_k_point_ev": 2.39}, "mean_of_all_stacks": {"electron_barrier_ev": 2.504, "hole_barrier_ev": 2.789, "percent_with_a_gap": 100.0}, "partly_crystallised": false, "strongest_bragg_peak_of_the_cations": 0.204, "closest_pair_across_without_hydrogen": {"atoms": "S–O", "angstrom": 2.75}, "hydrogens_on_no_anion": 0, "oxygens_with_two_or_more_hydrogens": 0, "silicons_with_under_four_anions": 0, "quench_ps": 15.0, "structure_from_learned_potential": {"lattice_angstrom": [[10.97, 0.0, 0.0], [-5.485, 9.5, 0.0], [0.0, 0.0, 24.401]], "sites_fractional": [["W", 0.1497, 0.6668, 0.0621], ["S", 0.8154, 0.3345, 0.9972], ["S", 0.8163, 0.3324, 0.1258], ["W", 0.3157, 0.0004, 0.0622], ["S", 0.9812, 0.667, 0.9997], ["S", 0.9829, 0.6669, 0.1261], ["W", 0.1481, 0.1659, 0.0614], ["S", 0.8155, 0.8314, 0.9978], ["S", 0.8161, 0.8363, 0.1257], ["W", 0.3157, 0.5004, 0.0623], ["S", 0.9831, 0.1671, 0.9964], ["S", 0.9789, 0.1655, 0.1231], ["W", 0.4824, 0.8342, 0.0621], ["S", 0.1509, 0.5014, 0.9977], ["S", 0.1478, 0.499, 0.1255], ["W", 0.4828, 0.3332, 0.0627], ["S", 0.149, 0.9994, 0.9979], ["S", 0.1485, 0.0014, 0.1263], ["W", 0.6495, 0.6664, 0.0628], ["S", 0.3168, 0.3343, 0.9984], ["S", 0.3135, 0.3323, 0.1261], ["W", 0.8143, 0.9996, 0.0602], ["S", 0.484, 0.6672, 0.9995], ["S", 0.4823, 0.6676, 0.1264], ["W", 0.6489, 0.1673, 0.0615], ["S", 0.3154, 0.8331, 0.9981], ["S", 0.3156, 0.8336, 0.1262], ["W", 0.8148, 0.4988, 0.0625], ["S", 0.4814, 0.1674, 0.998], ["S", 0.4831, 0.1668, 0.1263], ["W", 0.9827, 0.8346, 0.0626], ["S", 0.6485, 0.4999, 0.9987], ["S", 0.6496, 0.5001, 0.1268], ["W", 0.9818, 0.3338, 0.0607], ["S", 0.6471, 0.9994, 0.9969], ["S", 0.6505, 0.0013, 0.1253], ["Si", 0.5578, 0.4528, 0.5705], ["O", 0.0541, 0.856, 0.682], ["O", 0.7192, 0.3896, 0.301], ["Si", 0.6515, 0.9881, 0.5268], ["Si", 0.1967, 0.0386, 0.498], ["Tb", 0.6234, 0.1916, 0.7665], ["Si", 0.7345, 0.8733, 0.3452], ["O", 0.1244, 0.9834, 0.5566], ["Tb", 0.8907, 0.4507, 0.5782], ["Tb", 0.3189, 0.3177, 0.7244], ["O", 0.979, 0.3404, 0.6439], ["Si", 0.4458, 0.6267, 0.6338], ["O", 0.2796, 0.757, 0.6949], ["O", 0.0861, 0.6341, 0.8895], ["O", 0.873, 0.6924, 0.6028], ["O", 0.9049, 0.2639, 0.5497], ["Tb", 0.9989, 0.0154, 0.7108], ["O", 0.4874, 0.4905, 0.2457], ["Tb", 0.4567, 0.134, 0.604], ["O", 0.3948, 0.0356, 0.7892], ["O", 0.1731, 0.1345, 0.3831], ["O", 0.0834, 0.2473, 0.7219], ["O", 0.7568, 0.9765, 0.848], ["O", 0.5987, 0.0196, 0.5842], ["Si", 0.4598, 0.564, 0.8405], ["O", 0.886, 0.5734, 0.6956], ["O", 0.0307, 0.46, 0.7399], ["Si", 0.7502, 0.2706, 0.3204], ["O", 0.181, 0.0654, 0.7692], ["Tb", 0.6672, 0.9975, 0.6708], ["O", 0.1765, 0.3847, 0.3326], ["O", 0.3863, 0.6046, 0.8889], ["Tb", 0.2562, 0.3787, 0.4156], ["O", 0.3308, 0.6645, 0.5978], ["O", 0.3523, 0.5076, 0.6776], ["O", 0.3556, 0.486, 0.7896], ["Si", 0.0718, 0.4413, 0.313], ["O", 0.2366, 0.2069, 0.4907], ["O", 0.8661, 0.6685, 0.4884], ["O", 0.8036, 0.9068, 0.7492], ["O", 0.6861, 0.5102, 0.4071], ["O", 0.002, 0.1821, 0.4331], ["O", 0.536, 0.1007, 0.6837], ["O", 0.5428, 0.7677, 0.6676], ["O", 0.8932, 0.0703, 0.6353], ["Si", 0.0203, 0.0531, 0.4125], ["Si", 0.5703, 0.7611, 0.4415], ["Tb", 0.9, 0.8569, 0.5412], ["O", 0.3361, 0.1822, 0.8605], ["O", 0.5807, 0.7138, 0.8102], ["Tb", 0.6159, 0.4988, 0.3228], ["Tb", 0.2587, 0.3405, 0.2551], ["Si", 0.9721, 0.7042, 0.653], ["O", 0.0656, 0.4284, 0.2468], ["O", 0.3797, 0.0812, 0.3584], ["O", 0.9205, 0.3498, 0.3447], ["O", 0.8542, 0.4338, 0.4847], ["Si", 0.7043, 0.592, 0.4607], ["Tb", 0.8513, 0.2583, 0.4409], ["O", 0.6794, 0.1862, 0.378], ["O", 0.5949, 0.4937, 0.5074], ["Si", 0.3047, 0.1652, 0.3408], ["O", 0.6306, 0.8855, 0.3943], ["Si", 0.487, 0.3162, 0.8402], ["O", 0.276, 0.4452, 0.5145], ["O", 0.9508, 0.8142, 0.2389], ["O", 0.6093, 0.2802, 0.861], ["O", 0.3024, 0.7781, 0.4176], ["O", 0.5429, 0.5828, 0.5971], ["O", 0.6726, 0.7113, 0.3371], ["O", 0.0242, 0.6738, 0.7873], ["O", 0.3105, 0.9052, 0.6116], ["O", 0.0546, 0.1991, 0.2269], ["O", 0.8148, 0.1919, 0.7254], ["Tb", 0.2903, 0.6471, 0.499], ["O", 0.4325, 0.6124, 0.4312], ["Si", 0.9694, 0.2175, 0.5999], ["O", 0.7908, 0.4103, 0.7834], ["O", 0.0802, 0.6518, 0.625], ["O", 0.2803, 0.7268, 0.8152], ["Si", 0.2541, 0.306, 0.5437], ["Tb", 0.2917, 0.9714, 0.7079], ["O", 0.0827, 0.6328, 0.5196], ["Si", 0.1454, 0.7332, 0.8355], ["Si", 0.1622, 0.6444, 0.3938], ["O", 0.229, 0.1337, 0.2815], ["O", 0.1721, 0.8924, 0.8502], ["Tb", 0.9826, 0.0045, 0.266], ["Si", 0.9287, 0.5278, 0.7544], ["O", 0.7851, 0.967, 0.5319], ["Tb", 0.3857, 0.6873, 0.7493], ["O", 0.3225, 0.1603, 0.6677], ["O", 0.7312, 0.1722, 0.2686], ["O", 0.5793, 0.9248, 0.7618], ["O", 0.7002, 0.7404, 0.4617], ["Si", 0.2539, 0.7461, 0.6298], ["Tb", 0.4714, 0.013, 0.4175], ["Si", 0.2677, 0.0435, 0.8203], ["O", 0.3941, 0.3378, 0.3482], ["O", 0.6486, 0.383, 0.5933], ["O", 0.3342, 0.0303, 0.4841], ["Si", 0.9649, 0.5989, 0.4731], ["O", 0.0455, 0.961, 0.4601], ["O", 0.3949, 0.3182, 0.5735], ["O", 0.5263, 0.8312, 0.4947], ["O", 0.4917, 0.3179, 0.7739], ["O", 0.1454, 0.5072, 0.429], ["O", 0.0233, 0.6531, 0.4124], ["O", 0.9013, 0.9469, 0.3705], ["O", 0.1263, 0.2437, 0.5868], ["Si", 0.9767, 0.3077, 0.7116], ["O", 0.7676, 0.9649, 0.2913], ["Si", 0.6844, 0.8827, 0.7935], ["O", 0.5185, 0.4663, 0.8659], ["O", 0.6562, 0.0972, 0.4807], ["O", 0.1472, 0.6083, 0.3292], ["H", 0.5372, 0.5607, 0.2181], ["H", 0.0291, 0.3264, 0.2342], ["H", 0.965, 0.7403, 0.2256], ["H", 0.7395, 0.0877, 0.2756], ["H", 0.7054, 0.9506, 0.882], ["H", 0.0266, 0.6495, 0.9143], ["H", 0.7032, 0.359, 0.8524], ["H", 0.3323, 0.6467, 0.8748]]}, "structure_after_r2scan": {"lattice_angstrom": [[10.97, 0.0, 0.0], [-5.485, 9.5, 0.0], [0.0, 0.0, 24.401]], "sites_fractional": [["W", 0.1348, 0.725, 0.0632], ["S", 0.8001, 0.3914, 0.9987], ["S", 0.8013, 0.392, 0.1279], ["W", 0.3006, 0.0581, 0.0635], ["S", 0.9672, 0.7251, 0.9992], ["S", 0.9676, 0.7243, 0.1272], ["W", 0.132, 0.224, 0.0639], ["S", 0.7993, 0.8915, 0.9995], ["S", 0.8022, 0.8935, 0.1284], ["W", 0.3008, 0.5587, 0.0649], ["S", 0.967, 0.2249, 0.9988], ["S", 0.9656, 0.2264, 0.1272], ["W", 0.4673, 0.8922, 0.0647], ["S", 0.1371, 0.5585, 0.9996], ["S", 0.1325, 0.5587, 0.1281], ["W", 0.4669, 0.3915, 0.0644], ["S", 0.1339, 0.0587, 0.9991], ["S", 0.1336, 0.0571, 0.1276], ["W", 0.634, 0.7258, 0.0644], ["S", 0.3003, 0.3918, 0.0004], ["S", 0.298, 0.3891, 0.1289], ["W", 0.8003, 0.0593, 0.0636], ["S", 0.4671, 0.726, 0.0009], ["S", 0.4677, 0.7257, 0.1294], ["W", 0.634, 0.2255, 0.0637], ["S", 0.302, 0.892, 0.9993], ["S", 0.2994, 0.8914, 0.1283], ["W", 0.8006, 0.5578, 0.0633], ["S", 0.467, 0.2259, 0.9996], ["S", 0.4673, 0.2245, 0.1284], ["W", 0.9672, 0.8918, 0.0633], ["S", 0.6325, 0.5586, 0.9997], ["S", 0.636, 0.5592, 0.1277], ["W", 0.9672, 0.3922, 0.0629], ["S", 0.6327, 0.0579, 0.9996], ["S", 0.6346, 0.0597, 0.1284], ["Si", 0.5671, 0.4419, 0.571], ["O", 0.0608, 0.842, 0.6784], ["O", 0.7347, 0.3811, 0.3029], ["Si", 0.6579, 0.9755, 0.5266], ["Si", 0.2047, 0.0225, 0.4986], ["Tb", 0.6281, 0.1709, 0.7679], ["Si", 0.7417, 0.8651, 0.348], ["O", 0.1276, 0.9653, 0.5563], ["Tb", 0.8969, 0.4375, 0.5766], ["Tb", 0.3241, 0.3007, 0.7236], ["O", 0.9815, 0.3224, 0.6428], ["Si", 0.449, 0.6101, 0.635], ["O", 0.2815, 0.7399, 0.6944], ["O", 0.0578, 0.6221, 0.8898], ["O", 0.8798, 0.676, 0.5984], ["O", 0.916, 0.2509, 0.5473], ["Tb", 0.0029, 0.9997, 0.7074], ["O", 0.487, 0.4754, 0.2439], ["Tb", 0.4692, 0.1208, 0.6025], ["O", 0.3949, 0.0152, 0.7897], ["O", 0.1914, 0.1245, 0.3849], ["O", 0.0894, 0.2323, 0.7204], ["O", 0.7746, 0.9565, 0.8435], ["O", 0.6079, 0.0053, 0.5849], ["Si", 0.4704, 0.5469, 0.84], ["O", 0.8952, 0.5598, 0.6906], ["O", 0.0355, 0.4452, 0.7383], ["Si", 0.7572, 0.2559, 0.3212], ["O", 0.1856, 0.0509, 0.7666], ["Tb", 0.6738, 0.9791, 0.6717], ["O", 0.1841, 0.3638, 0.3327], ["O", 0.4073, 0.5962, 0.8894], ["Tb", 0.2717, 0.3658, 0.4146], ["O", 0.3378, 0.6491, 0.5975], ["O", 0.3525, 0.49, 0.6779], ["O", 0.3598, 0.4678, 0.7909], ["Si", 0.0789, 0.4183, 0.3117], ["O", 0.2462, 0.191, 0.4917], ["O", 0.8709, 0.6528, 0.4827], ["O", 0.7999, 0.8883, 0.7417], ["O", 0.673, 0.4895, 0.4053], ["O", 0.018, 0.1704, 0.4335], ["O", 0.5422, 0.0833, 0.6843], ["O", 0.5426, 0.7497, 0.6696], ["O", 0.8996, 0.0547, 0.633], ["Si", 0.0353, 0.0421, 0.4117], ["Si", 0.5793, 0.7514, 0.4411], ["Tb", 0.9035, 0.84, 0.5371], ["O", 0.3344, 0.1652, 0.8592], ["O", 0.5896, 0.6934, 0.8073], ["Tb", 0.6331, 0.4996, 0.3163], ["Tb", 0.2605, 0.3143, 0.2546], ["Si", 0.9804, 0.6914, 0.6487], ["O", 0.0739, 0.3982, 0.2458], ["O", 0.389, 0.0641, 0.3566], ["O", 0.9283, 0.3271, 0.3436], ["O", 0.858, 0.4174, 0.4833], ["Si", 0.7057, 0.5775, 0.4583], ["Tb", 0.8615, 0.241, 0.4416], ["O", 0.6882, 0.1728, 0.379], ["O", 0.6045, 0.4858, 0.5083], ["Si", 0.3133, 0.1473, 0.3388], ["O", 0.6436, 0.8857, 0.3976], ["Si", 0.4888, 0.2952, 0.8402], ["O", 0.2845, 0.4304, 0.5135], ["O", 0.8881, 0.7468, 0.255], ["O", 0.6056, 0.2529, 0.8627], ["O", 0.306, 0.7612, 0.4155], ["O", 0.5497, 0.569, 0.5992], ["O", 0.668, 0.7005, 0.3472], ["O", 0.0231, 0.6576, 0.7841], ["O", 0.3204, 0.8909, 0.6107], ["O", 0.0518, 0.1686, 0.2249], ["O", 0.8214, 0.174, 0.7258], ["Tb", 0.2964, 0.6329, 0.498], ["O", 0.4407, 0.6032, 0.4315], ["Si", 0.9769, 0.2027, 0.5982], ["O", 0.7889, 0.3928, 0.7753], ["O", 0.0892, 0.6392, 0.6213], ["O", 0.2695, 0.7006, 0.8196], ["Si", 0.2631, 0.2924, 0.5436], ["Tb", 0.2989, 0.958, 0.7064], ["O", 0.0868, 0.6191, 0.5162], ["Si", 0.1355, 0.7146, 0.8355], ["Si", 0.1685, 0.6247, 0.3913], ["O", 0.2229, 0.1024, 0.2824], ["O", 0.1668, 0.8763, 0.848], ["Tb", 0.977, 0.9723, 0.2643], ["Si", 0.9312, 0.5123, 0.7501], ["O", 0.7931, 0.9568, 0.5298], ["Tb", 0.3819, 0.6687, 0.7521], ["O", 0.3334, 0.1474, 0.6655], ["O", 0.7274, 0.1541, 0.2693], ["O", 0.5797, 0.9049, 0.764], ["O", 0.7077, 0.7295, 0.4628], ["Si", 0.262, 0.7317, 0.6289], ["Tb", 0.4802, 0.998, 0.4176], ["Si", 0.2677, 0.0267, 0.819], ["O", 0.4045, 0.3207, 0.3405], ["O", 0.6584, 0.3714, 0.5928], ["O", 0.3434, 0.0148, 0.4859], ["Si", 0.9684, 0.5813, 0.4696], ["O", 0.057, 0.9459, 0.4587], ["O", 0.4047, 0.3068, 0.5734], ["O", 0.5325, 0.82, 0.4948], ["O", 0.4937, 0.2956, 0.7741], ["O", 0.1538, 0.4897, 0.4275], ["O", 0.0262, 0.6295, 0.4084], ["O", 0.9128, 0.9382, 0.37], ["O", 0.1359, 0.2314, 0.5871], ["Si", 0.9818, 0.2918, 0.7106], ["O", 0.771, 0.9474, 0.292], ["Si", 0.6897, 0.8619, 0.7906], ["O", 0.5284, 0.4483, 0.8649], ["O", 0.6617, 0.0873, 0.4823], ["O", 0.1537, 0.5861, 0.3268], ["H", 0.5331, 0.5343, 0.2128], ["H", 0.0348, 0.2923, 0.2338], ["H", 0.9191, 0.6883, 0.238], ["H", 0.7362, 0.0699, 0.2749], ["H", 0.7426, 0.9231, 0.88], ["H", 0.0069, 0.6556, 0.9114], ["H", 0.6971, 0.3358, 0.868], ["H", 0.3504, 0.6368, 0.8772]]}, "definitions": "The barrier for holes is the channel's valence edge less the insulator's, and that for electrons is the insulator's conduction edge less the channel's. By our own rule, the glass's valence edge passes over one filled level for every 20 anions, which in oxides usually puts it 0.2 to 0.7 eV under the highest, and with nitrogen can put it further. Its conduction edge passes over up to as many empty levels that are spread over fewer than ten atoms.", "run_times": ["r²SCAN and HSE06 on the channel in our DFT code, 2 runs (3 to 12 atoms): 22 to 28 s each on 16 vCPUs (AMD EPYC, Intel Xeon).", "melt, quench and vibrations of the glass with PET-MAD, 6 runs (112 atoms): 1,760 to 2,272 s each on 4 vCPUs (AMD EPYC, Intel Xeon).", "r²SCAN relaxation of the glass in our DFT code, 6 runs (112 atoms): 105 to 449 s each on 16 vCPUs (AMD EPYC, Intel Xeon).", "levels of the glass in our DFT code, once with HSE06 and twice with dielectric-dependent PBE0, 6 runs (112 atoms): 232 to 529 s each on 16 vCPUs (AMD EPYC, Intel Xeon).", "melt and quench of the film with PET-MAD, 16 runs (124 atoms): 1,040 to 4,933 s each on 4 vCPUs (AMD EPYC, Intel Xeon).", "relaxation of the sheet on the film with PET-MAD and D3, 16 runs (160 atoms): 317 to 821 s each on 4 vCPUs (AMD EPYC, Intel Xeon).", "r²SCAN+rVV10 relaxation of the stack in our DFT code, 16 runs (160 atoms): 62 to 259 s each on 16 vCPUs (AMD EPYC, Intel Xeon)."]}